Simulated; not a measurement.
{"formula": "La2Si2O7", "space_group": "P2_1/c", "property": "lattice thermal conductivity", "of": {"temperature_K": 600}, "method": {"name": "the phonons' Boltzmann equation with three-phonon, four-phonon and isotope scattering, and wave-like tunnelling between branches, on forces from r²SCAN", "program": "The DFT code, phono3py 4.13 and FourPhonon 1.3, with our own scripts for the force constants", "known_error": "In our test of r²SCAN near 300 K on 7 crystals with such strongly damped phonons, it was typically a factor of 1.4 from the measured value, and mostly too low."}, "notes": ["The crystal is taken as perfectly ordered, and any mixing of its elements on one kind of site, as in a solid solution, would usually lower the conductivity, and greatly if their masses differ widely.", "The conductivity is a mean over directions, for the perfect lattice as it is at 0 K, whether or not that survives to this temperature.", "The force constants were fitted to the forces in 70 randomly displaced supercells, with Born charges found by perturbation theory with r²SCAN.", "The strongest bonds set the cubic forces' share, which says little of a loosely held atom.", "The carriers' medians are weighted by the heat that each mode carries, and that of the free path needn't be the product of the other two. These medians follow whichever modes still carry the heat, so more scattering can raise them.", "Branches are counted from the lowest at each wavevector.", "The phonons' mesh has 105 wavevectors, and a listed mode's share of the heat is that of all its equivalent wavevectors together. The modes nearest Γ also stand for the longer waves that the mesh misses, so their shares, and those of the lowest frequencies, depend on the mesh. The four-phonon rates are sampled at random, so the lifetime and share of a mode that is scattered mostly that way can be far off.", "Tunnelling between branches is in the conductivity, and is left out of the shares of the heat and of the medians. Tunnelling isn't calculated again for any figure in grains, with one isotope or without four-phonon scattering.", "The grains' walls are taken to scatter every phonon.", "Wavevectors q are in the reciprocal axes of the conventional cell.", "The remaining notes are on the crystal's structure and ground state.", "The gap in r²SCAN is typically 20 to 30% too narrow, by our tests."], "caution": "Some of these results are doubtful; see the notes after them.", "values": {"conductivity_W_per_m_K": 1.1, "conductivity_by_axis_W_per_m_K": {"a": 0.99, "b": 1.1, "c": 1.2}, "isotopically_pure_conductivity_W_per_m_K": 1.1, "conductivity_in_100_nm_grains_W_per_m_K": 1.0, "lattice_thermal_diffusivity_mm2_per_s": 0.43, "isochoric_heat_capacity_MJ_per_m3_K": 2.57, "heat_carriers": {"median_free_path_nm": 3.0, "median_speed_km_per_s": 2.1, "median_lifetime_ps": 1.3, "percent_of_heat_capacity_that_carries_half_the_heat": 0.79}, "frequency_below_which_heat_is_carried_cm-1": {"50%": 53, "90%": 496}, "percent_of_heat_by_frequency_cm-1": {"0 to 100": 65, "100 to 200": 12, "200 to 300": 6, "300 to 400": 3, "400 to 500": 4, "500 to 600": 4, "600 to 700": 0, "700 to 800": 0, "800 to 900": 1, "over 900": 5}, "percent_of_heat_by_branch": {"1": 13, "2": 28, "3": 12, "4": 3, "5": 3, "6": 1, "7 to 132": 39}, "modes_that_carry_the_most_heat": [{"branch": 2, "at": "q = (0, 0, 1/3)", "equivalent_wavevectors": 2, "frequency_cm-1": 27, "speed_km_per_s": 3.1, "lifetime_ps": 16, "percent_of_heat": 8.3}, {"branch": 2, "at": "q = (0, 1/5, 0)", "equivalent_wavevectors": 2, "frequency_cm-1": 25, "speed_km_per_s": 3.2, "lifetime_ps": 14, "percent_of_heat": 6.4}, {"branch": 3, "at": "q = (0, 0, 1/3)", "equivalent_wavevectors": 2, "frequency_cm-1": 49, "speed_km_per_s": 4.5, "lifetime_ps": 4.0, "percent_of_heat": 4.2}, {"branch": 1, "at": "q = (0, 0, 1/3)", "equivalent_wavevectors": 2, "frequency_cm-1": 26, "speed_km_per_s": 3.1, "lifetime_ps": 6.4, "percent_of_heat": 3.3}, {"branch": 1, "at": "q = (1/7, 1/5, 0)", "equivalent_wavevectors": 4, "frequency_cm-1": 35, "speed_km_per_s": 2.6, "lifetime_ps": 4.3, "percent_of_heat": 2.5}, {"branch": 3, "at": "q = (0, 1/5, 0)", "equivalent_wavevectors": 2, "frequency_cm-1": 40, "speed_km_per_s": 4.2, "lifetime_ps": 2.6, "percent_of_heat": 2.1}, {"branch": 2, "at": "q = (1/7, 1/5, 0)", "equivalent_wavevectors": 4, "frequency_cm-1": 37, "speed_km_per_s": 2.9, "lifetime_ps": 2.9, "percent_of_heat": 2.0}, {"branch": 2, "at": "q = (1/7, 1/5, −1/3)", "equivalent_wavevectors": 4, "frequency_cm-1": 37, "speed_km_per_s": 2.3, "lifetime_ps": 4.0, "percent_of_heat": 1.9}], "heat_capacity_weighted_anharmonic_linewidth_percent_of_frequency": 6.3, "cubic_forces_at_classical_thermal_displacements_percent_of_harmonic": 20, "four_phonon_percent_of_heat_carrying_phonons_scattering": 19, "tunnelling_percent_of_conductivity": 58}, "structure": {"cell": {"a": 5.444, "b": 8.794, "c": 14.23, "beta": 112.09}, "sites": [["La", "4e", 0.0201, 0.189, 0.2673], ["La", "4e", 0.346, 0.1097, 0.5891], ["Si", "4e", 0.2945, 0.7431, 0.028], ["Si", "4e", 0.4113, 0.5094, 0.6795], ["O", "4e", 0.0754, 0.6529, 0.0598], ["O", "4e", 0.2277, 0.7339, 0.9077], ["O", "4e", 0.2462, 0.5856, 0.7417], ["O", "4e", 0.2738, 0.035, 0.7538], ["O", "4e", 0.3345, 0.1683, 0.1734], ["O", "4e", 0.3315, 0.5821, 0.5668], ["O", "4e", 0.4294, 0.1445, 0.4208]], "relaxed_in": "r²SCAN", "starting_structure": "a calculated one from the Materials Project"}, "ground_state": {"method": "r²SCAN", "program": "dft", "energy_above_hull_meV_per_atom": 5, "magnetic_order": "none"}, "notes_on_the_results": {"notes": ["The conductivity would be 13% higher without four-phonon scattering, and unchanged in the relaxation-time approximation.", "Our own correction for the longest sound waves, which phono3py's mesh samples poorly, gives 7% of the conductivity.", "At 600 K its phonons are strongly damped. Heat then also shifts their frequencies, which is left out, and can change the value by a third or more.", "A separate calculation of its harmonic spectrum, by frozen waves, found no imaginary mode at its own wavevectors.", "The remaining notes are on the crystal's structure and ground state.", "The crystal lies 5 meV per atom above another structure of this formula, in space group P4_1."]}, "run_times": {"this_property": ["Drawing of randomly displaced supercells: 5 s on 4 vCPUs (AMD EPYC).", "r²SCAN single point, 74 runs: from 11 s (132 atoms, 2 k-points) to 89 s (220 atoms, 4 k-points) on 16 vCPUs, summing to 37 min.", "r²SCAN DFPT permittivity and Born charges with their ground state (44 atoms, 20 k-points, 20-point k-mesh for the density and further k-points of its own for the field's response): 27 s on 16 vCPUs (AMD EPYC).", "phono3py and FourPhonon, phonon Boltzmann transport with three-phonon scattering and randomly sampled four-phonon processes, after a fit of force constants to given forces (44 atoms, 105 three-phonon q-points): 23 min on 16 vCPUs (AMD EPYC).", "Together these used 16 vCPU-hours."]}}